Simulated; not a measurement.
{"formula": "C20H18FeO", "space_group": "P2_1", "property": "band gap", "method": {"name": "HSE06, without phonons or spin–orbit coupling, but for the values that name the coupling", "program": "dft", "known_error": "In our tests on crystals of molecules or rare-gas atoms, HSE06's gap was 2 to 4.6 eV narrower than our G₀W₀'s and 3.8 narrower than one measured band gap, though 0.3 above one edge of absorption."}, "notes": ["If this gap lies between the filled and the empty d levels of Fe, HSE06 may overstate it, since in pyrite it sets such levels over 1 eV farther apart than GW does (Zhang and Jiang, 2021, Front. Chem. 9, 747972).", "Coordinates of k are in the reciprocal axes of the conventional cell."], "values": {"band_gap_eV": 4.04, "gap_type": "direct", "valence_top_at": "zone-boundary point k = (0.5, 0, −0.5)", "conduction_bottom_at": "zone-boundary point k = (0.5, 0, −0.5)", "least_direct_gap_eV": 4.04, "band_gap_with_spin_orbit_eV": 4.01}, "structure": {"cell": {"a": 7.257, "b": 10.399, "c": 9.671, "beta": 99.86}, "sites": [["Fe", "2a", 0.237, -0.001, 0.4242], ["H", "2a", 0.0433, 0.2009, 0.1312], ["H", "2a", 0.0664, 0.4638, 0.4404], ["H", "2a", 0.124, 0.574, 0.6957], ["H", "2a", 0.0889, 0.9473, 0.1427], ["H", "2a", 0.1006, 0.1659, 0.869], ["H", "2a", 0.181, 0.7702, 0.5583], ["H", "2a", 0.229, 0.5926, 0.1673], ["H", "2a", 0.2295, 0.2656, 0.3921], ["H", "2a", 0.2378, 0.1639, 0.6481], ["H", "2a", 0.3009, 0.3609, 0.1649], ["H", "2a", 0.268, 0.6507, 0.9329], ["H", "2a", 0.2797, 0.7618, 0.3031], ["H", "2a", 0.2913, 0.3401, 0.7979], ["H", "2a", 0.3578, 1.0069, 0.9065], ["H", "2a", 0.3432, 0.1532, 0.1466], ["H", "2a", 0.3882, 0.4385, 0.5646], ["H", "2a", 0.4699, 0.5425, 0.8187], ["H", "2a", 0.4736, 0.961, 0.6754], ["C", "2a", -0.007, 0.9319, 0.4703], ["C", "2a", 0.0124, 0.303, 0.1304], ["C", "2a", 0.0364, 0.491, 0.6654], ["C", "2a", 0.0692, 0.064, 0.869], ["C", "2a", 0.077, 0.9247, 0.2499], ["C", "2a", 0.1161, 0.5231, 0.1504], ["C", "2a", 0.1233, 0.8292, 0.4695], ["C", "2a", 0.1568, 0.3926, 0.15], ["C", "2a", 0.173, 0.8435, 0.8902], ["C", "2a", 0.1757, 0.825, 0.3338], ["C", "2a", 0.2135, 0.9746, 0.8897], ["C", "2a", 0.3158, 0.1861, 0.4359], ["C", "2a", 0.3275, 0.7443, 0.9101], ["C", "2a", 0.3224, 0.1333, 0.5726], ["C", "2a", 0.4016, 0.3101, 0.879], ["C", "2a", 0.4371, 0.1116, 0.3649], ["C", "2a", 0.4479, 0.0264, 0.5875], ["C", "2a", 0.4757, 0.7779, 0.0272], ["C", "2a", 0.4807, 0.5134, 0.5403], ["C", "2a", 0.4719, 0.1304, 0.2194], ["O", "2a", 0.3965, 0.7344, 0.7806]], "relaxed_in": "r²SCAN+rVV10", "starting_structure": "a measured one from the Crystallography Open Database"}, "ground_state": {"method": "r²SCAN+rVV10", "program": "dft", "energy_above_hull_meV_per_atom": 252, "band_gap_eV": 2.65, "magnetic_order": "none"}, "notes_on_the_results": {"notes": ["The gap with spin–orbit coupling is HSE06's, less the 0.03 eV that the coupling takes from the gap in r²SCAN on this structure.", "The remaining notes are on the crystal's structure and ground state.", "Its volume ends 7% smaller than in the measured structure from which it began. The calculation leaves out thermal and zero-point expansion."]}, "run_times": {"this_property": ["HSE06 single point with band energies (80 atoms, 16 k-points, bands at 4 k-points): 61 s on 32 vCPUs (Intel Xeon).", "r²SCAN single point, 2 runs (80 atoms): 29 s (16 k-points) and 50 s (60 k-points) on 16 vCPUs (Intel Xeon).", "r²SCAN single point with band energies, 3 runs (80 atoms, 16 k-points): from 25 s (bands at 20 k-points) to 32 s (bands at 58 k-points) on 16 vCPUs (AMD EPYC), summing to 83 s.", "r²SCAN+SOC single point with band energies (80 atoms, 16 k-points, with a search for the band edges over many further k-points): 2.9 min on 16 vCPUs (AMD EPYC).", "Together these used 2.0 vCPU-hours.", "Of these, the runs added for a study of the band edges with spin–orbit coupling (methods run: r²SCAN, r²SCAN+SOC) used 90 vCPU-minutes.", "A calculation may also rest on runs that weren't added for it."]}}